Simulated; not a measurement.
{"formula": "Ba5Al", "space_group": "C2/m", "property": "electric field gradients and quadrupole couplings", "method": {"name": "r²SCAN", "program": "dft", "known_error": "In our tests on 74 crystals, none a known magnet or with a U, 83 quadrupole couplings lay typically 10% from the measured ones, but small ones can be far off, and in four salts with nearly degenerate d orbitals Fe's Mössbauer splittings were mostly 1.6 to 3 times too large."}, "notes": ["The gradients are those of the magnetic state, whose order, uneven filling of the orbitals or slight distortion can give a site a gradient or an asymmetry that the structure's symmetry forbids."], "caution": "Some of these results are doubtful; see the notes after them.", "values": {"sites": null}, "structure": {"cell": {"a": 15.326, "b": 4.379, "c": 11.033, "beta": 115.11}, "sites": [["Ba", "2a", 0, 0, 0], ["Ba", "4i", 0.3395, 0, 0.234], ["Ba", "4i", 0.3751, 0, 0.6203], ["Al", "2c", 0, 0, 0.5]], "relaxed_in": "r²SCAN", "starting_structure": "a calculated one from the Alexandria database"}, "ground_state": {"method": "r²SCAN", "program": "dft", "energy_above_hull_meV_per_atom": 32, "magnetic_order": "ferromagnetic"}, "notes_on_the_results": {"notes": ["The gradients are for atoms at rest. Vzz is the tensor's principal value of largest size, in 10²¹ V/m², and η its asymmetry. C_Q is the size of eQVzz/h, for ²⁷Al, which has spin 5/2 and Q = +146.6 mb (Stone, IAEA, INDC(NDS)-0833, 2021). A site's number counts its element's sites in the structure's order. None is given as a value, since a gradient at Al didn't settle.", "The gradient at Al didn't settle, since its Vzz of about +0.57 changes by 0.17 on a coarser mesh of k-points.", "Vzz at other sites: Ba1 +2.22, Ba2 +3.58, Ba3 +10.8. Vzz at Ba1 and Ba2 is unsure, since it changes much with the k-points.", "At another element's site that isn't called unsure, a coarser mesh of k-points may change the gradient by up to a quarter, or by 0.04 × 10²¹ V/m² where it is small.", "The remaining notes are on the crystal's structure and ground state.", "DFT often gives a metal weak moments that the real one lacks, so this one's may not be real."]}, "run_times": {"this_property": ["r²SCAN single point with electric field gradients, 2 runs (6 atoms, spin-polarised): 2.2 min (735 k-points) and 15 min (1,323 k-points) on 16 vCPUs (AMD EPYC)."]}}